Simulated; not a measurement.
{"formula": "ZnBeS2", "space_group": "R3m", "property": "Raman spectrum", "method": {"name": "harmonic modes at Γ, from force constants, Born charges and Raman tensors by perturbation theory in r²SCAN, with Placzek's formula for a powder's areas at 532 nm and 300 K, off resonance", "program": "The DFT code, with our own scripts for the modes, their symmetries and their areas", "known_error": "In our tests on 40 insulators, half of 110 measured Raman lines were met within 1.4%, and nine in ten within 7%; the line of largest area was the one that is measured strongest in 8 of 10 crystals (whose spectra we took from memory), and no efficiency was set against a measured one."}, "notes": ["Strongest means of largest area. Widths aren't calculated, and a narrow line may stand taller.", "Only a few kinds of bond are examined in naming a mode's motion, so it may also stretch others.", "Stability away from Γ wasn't calculated.", "The remaining notes are on the crystal's structure and ground state.", "The gap in r²SCAN is typically 20 to 30% too narrow, by our tests."], "caution": "Some of these results are doubtful; see the notes after them.", "structure": {"cell": {"a": 3.629, "c": 17.867}, "sites": [["Zn", "3a", 0, 0, 0], ["Be", "3a", 0, 0, 0.4994], ["S", "3a", 0, 0, 0.1297], ["S", "3a", 0, 0, 0.6162]], "relaxed_in": "r²SCAN", "starting_structure": "a calculated one from the Materials Project"}, "values": {"lines_allowed_by_symmetry": 6, "strongest_line_cm-1": 361, "strongest_line_percent_of_area": 49, "strongest_line_efficiency_1e-9_per_cm_per_sr": 120, "total_efficiency_1e-9_per_cm_per_sr": 240, "lines": [{"frequency_cm-1": 115, "symmetry": "E", "area_percent_of_strongest": 66, "kinetic_energy_and_motion": "S 60%, Zn 26%"}, {"frequency_cm-1": 269, "symmetry": "A1", "area_percent_of_strongest": 10, "kinetic_energy_and_motion": "Zn 52%, S 45%"}, {"frequency_cm-1": 317, "symmetry": "E", "area_percent_of_strongest": 4, "kinetic_energy_and_motion": "S 73%, Zn 27%"}, {"frequency_cm-1": 361, "symmetry": "A1", "area_percent_of_strongest": 100, "kinetic_energy_and_motion": "S 98%"}, {"frequency_cm-1": 443, "symmetry": "E", "area_percent_of_strongest": 22, "kinetic_energy_and_motion": "Be 80%, S 20%; stretches Be–S"}, {"frequency_cm-1": 572, "symmetry": "A1", "area_percent_of_strongest": 3, "kinetic_energy_and_motion": "Be 89%; stretches Be–S"}], "optical_modes_by_where_symmetry_allows_them": {"Raman and infrared": "3A1 + 3E"}, "mean_electronic_permittivity": 5.19}, "ground_state": {"method": "r²SCAN", "program": "dft", "energy_above_hull_meV_per_atom": 51, "magnetic_order": "none"}, "notes_on_the_results": {"notes": ["The line at 115 cm⁻¹ is 66% as strong as the strongest, so the calculation's error could make them change places.", "In the vibration at 361 cm⁻¹, with the largest move of an atom taken as 0.1 Å, the first-order changes of length include +0.04 to +0.06 Å for Be–S (2.09 to 2.19 Å long, and changing most at 2.09) and −0.11 to −0.03 Å for Zn–S (2.28 to 2.32 Å long, and changing most at 2.32).", "For the three strongest lines, the sites with at least 15% of the kinetic energy are: S1 (61%) and S2 (37%) in the A1 line at 361 cm⁻¹; S1 (56%) and Zn (26%) in the E line at 115 cm⁻¹; Be (80%) and S1 (20%) in the E line at 443 cm⁻¹. An element's sites are numbered in the structure's order.", "Polar modes are given at their transverse frequencies, with only the Raman area that is scattered within about 15 cm⁻¹ of those. Their longitudinal and oblique waves scatter at other frequencies, up to 633 cm⁻¹, and are left out of the lines, the total and the shares."]}, "run_times": {"this_property": ["r²SCAN DFPT Γ-point phonons, permittivity and Born charges with their ground state (4 atoms, 196 k-points, further k-points of its own for the field's response): 4 s on one H100 GPU.", "r²SCAN DFPT Raman tensors and χ⁽²⁾ with their ground state (4 atoms, 5×5×5 k-mesh, 8×8×8 k-mesh for the density and further k-points of its own for the field's response): 27 s on 16 vCPUs (Intel Xeon).", "Together these used 7.2 vCPU-minutes and 4 s of an H100."]}}